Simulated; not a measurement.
{"formula": "UH8C14O6", "space_group": "C2/m", "property": "one free layer's structure and bands, and the energy to peel it off the crystal", "method": {"name": "r²SCAN+rVV10, with HSE06 for the gap that is marked so", "program": "dft", "known_error": "In our tests its exfoliation energies lay within the wide scatter of measurements for three crystals and 35% under the one measurement for a fourth, the gaps of 11 monolayers were on average a fifth narrower than tunnelling spectra give on a substrate (which itself narrows them), and the ionisation energies of three dichalcogenides were within 0.15 eV of the usual values on a substrate, so that with the narrow gaps their affinities came out 0.4 to 0.6 eV too large, while wide-gap BN's ionisation energy was 1.5 eV too small. Those tests were all without HSE06."}, "notes": ["Energies are for each Å² that the layer has in the crystal.", "The layer's other figures leave out spin–orbit coupling.", "The shortest contact between the crystal's layers is H–O.", "The layer was relaxed with about 14 Å of vacuum between its images, keeping its symmetry, and wasn't tested for distortions or unstable vibrations. Its cell is converged to about 0.3% by its stress, with any steps made between relaxations in fixed cells.", "The space group and the ground state are the bulk crystal's, as are the sizes of the errors in the later notes, though their warnings about the method hold for the layer too.", "The remaining notes are on the crystal's structure and ground state.", "The gap in r²SCAN+rVV10 is typically 20 to 30% too narrow, by our tests.", "With spin–orbit coupling a gap in r²SCAN+rVV10 is usually too narrow, so it needn't be nearer the real one than the gap without."], "caution": "Some of these results are doubtful; see the notes after them.", "values": {"exfoliation_energy_meV_per_Å2": 13.0, "exfoliation_energy_meV_per_atom": 34, "layer_band_gap_eV": 2.28, "layer_gap_is_direct": true, "layer_valence_top_at": "Γ", "layer_conduction_bottom_at": "Γ", "layer_band_gap_hse06_eV": 3.36, "layer_band_gap_with_spin_orbit_eV": 2.1, "layer_ionisation_energy_eV": 6.64, "layer_electron_affinity_eV": 4.35, "layer_magnetic_order": "none", "layer_thickness_between_outermost_nuclei_Å": 3.32, "layer_strain_when_freed_percent": {"least": -4.6, "greatest": 0.9}, "layer_spacing_in_the_crystal_Å": 4.25, "shortest_contact_between_layers_Å": 2.33}, "structure": {"free_layer": {"layer_group_in_its_standard_setting": "p2/m11", "cell": {"a": 4.98, "b": 14.643, "gamma": 90.0}, "columns": ["element", "x", "y", "height_Å"], "atoms": [["U", 0.0, 0.5, 0.0], ["H", 0.8339, 0.0657, -1.367], ["H", 0.8339, 0.9343, -1.367], ["H", 0.8335, 0.2322, -1.345], ["H", 0.8335, 0.7678, -1.345], ["H", 0.1665, 0.2322, 1.345], ["H", 0.1665, 0.7678, 1.345], ["H", 0.1661, 0.0657, 1.367], ["H", 0.1661, 0.9343, 1.367], ["C", 0.6859, 0.1005, -0.762], ["C", 0.6859, 0.8995, -0.762], ["C", 0.6876, 0.1949, -0.757], ["C", 0.6876, 0.8051, -0.757], ["C", 0.5, 0.0506, 0.0], ["C", 0.5, 0.2432, 0.0], ["C", 0.5, 0.3443, 0.0], ["C", 0.5, 0.6557, 0.0], ["C", 0.5, 0.7568, 0.0], ["C", 0.5, 0.9494, 0.0], ["C", 0.3124, 0.1949, 0.757], ["C", 0.3124, 0.8051, 0.757], ["C", 0.3141, 0.1005, 0.762], ["C", 0.3141, 0.8995, 0.762], ["O", 0.121, 0.5, -1.661], ["O", 0.6973, 0.3852, -0.523], ["O", 0.6973, 0.6148, -0.523], ["O", 0.3027, 0.3852, 0.523], ["O", 0.3027, 0.6148, 0.523], ["O", 0.879, 0.5, 1.661]], "relaxed_in": "r²SCAN+rVV10"}, "bulk_crystal": {"cell": {"a": 8.88, "b": 14.51, "c": 5.223, "beta": 106.78}, "sites": [["U", "2a", 0, 0, 0], ["H", "8j", 0.1308, 0.2664, 0.2139], ["H", "8j", 0.1335, 0.4342, 0.2147], ["C", "4h", 0, 0.1537, 0.5], ["C", "4h", 0, 0.255, 0.5], ["C", "4h", 0, 0.4491, 0.5], ["C", "8j", 0.0733, 0.3039, 0.3386], ["C", "8j", 0.0741, 0.3991, 0.3404], ["O", "4i", 0.202, 0, 0.0113], ["O", "8j", 0.0475, 0.1115, 0.3253]], "relaxed_in": "r²SCAN+rVV10", "starting_structure": "a measured one from the Crystallography Open Database"}}, "ground_state": {"method": "r²SCAN+rVV10", "program": "dft", "energy_above_hull_meV_per_atom": 191, "magnetic_order": "none"}, "notes_on_the_results": {"notes": ["Where the edges lie is less sure than the gap, since other valleys may come close.", "In HSE06, by the DFT code, at the same positions and without spin–orbit coupling, the layer's gap is 3.36 eV, direct or nearly so. Spin–orbit coupling, which is left out, may narrow this gap, as it does those of UO₃'s forms by 0.4 to 1.0 eV (Wei et al., 2025). Without it, HSE06's gaps for four of those are 0.3 to 1.3 eV wider than the measured ones. A uranyl group also absorbs light from about 2.5 eV (Skrodzki et al., 2018, Sci. Rep. 8, 11629), by an excitation within the group, which a band gap leaves out. The crystal's gap in HSE06 is 2.74 eV.", "In the DFT code's r²SCAN+rVV10, the layer's gap is 2.10 eV with spin–orbit coupling and 2.28 eV without."]}, "run_times": {"this_property": ["r²SCAN+rVV10 single point, 11 runs (29 atoms): from 14 s (70 k-points) to 43 s (10 k-points, cell with vacuum) on 16 vCPUs (AMD EPYC), summing to 4.0 min.", "r²SCAN+rVV10 single point (29 atoms, 6 k-points, cell with vacuum): 85 s on 4 vCPUs (AMD EPYC).", "r²SCAN+rVV10 relaxation in a fixed cell, 9 runs (29 atoms): from 76 s (70 k-points, 7 steps) to 2.7 min (10 k-points, cell with vacuum, 7 steps) on 16 vCPUs (AMD EPYC), summing to 18 min.", "r²SCAN+rVV10 single point with band energies, 4 runs (29 atoms, cell with vacuum): from 37 s (8 k-points, bands at 10 k-points) to 47 s (10 k-points, bands at 22 k-points) on 16 vCPUs (AMD EPYC), summing to 2.8 min.", "HSE06 single point with band energies (29 atoms, 4 k-points, bands at 1 k-point, cell with vacuum): 2.5 min on 32 vCPUs (AMD EPYC).", "HSE06 single point with band energies (29 atoms, 36 k-points, bands at 3 k-points): 2.3 min on 16 vCPUs (AMD EPYC).", "r²SCAN+rVV10+SOC single point with band energies, 2 runs (29 atoms, 6 k-points, cell with vacuum): 2.0 min (bands at 10 k-points) and 5.1 min (with a search for the band edges over many further k-points) on 16 vCPUs (AMD EPYC).", "Together these used 11 vCPU-hours."]}}